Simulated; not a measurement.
{"title": "Selective deposition: binding and first reactions of Hf(NMe₂)₄ [tetrakis(dimethylamido)hafnium] on amorphous Si₃N₄ with 4.3 NH₂ and 4.3 NH per nm²", "notation": "A star marks what is bound to the surface. NMe₂ is dimethylamido.", "series": [{"series": "Selective deposition: Hf(NMe₂)₄ [tetrakis(dimethylamido)hafnium] on each surface", "what_changes": "the surface"}, {"series": "Selective deposition: each precursor on amorphous Si₃N₄ with 4.3 NH₂ and 4.3 NH per nm²", "what_changes": "the precursor"}], "method": {"slab": "The slab was cut from a glass that learned NEP potentials quenched from the melt, and that r²SCAN+rVV10 relaxed to zero stress. Its lower part is held, and the cut bonds there are capped with H. The learned PET-MAD-S 1.6 annealed both the glass and the slab's top, and r²SCAN+rVV10 then chose among several forms. For this record DFT relaxed all but the 39 held atoms of the slab's 105 (Si₃₁N₄₆H₂₈), in a periodic cell of 10.73 by 10.87 Å at 87° (1.16 nm²) that is 32.5 Å high.", "dft": "Plane-wave PAW DFT, with a cutoff of 510 eV (around which the plane waves fade out), the Γ point alone, Gaussian smearing of 0.01 eV and a dipole correction. Each gas is one molecule in a box, at the same cutoff. Structures were converged on r²SCAN+rVV10's own forces, to 0.03 eV/Å unless a doubt says otherwise, by our optimiser, in which a learned potential only chooses the next point. Each energy is then a single point with a search for lower electronic states, magnetic ones included. The values in HSE06-D3(BJ), optB88-vdW, rev-vdW-DF2 and ωB97M-V are such single points on r²SCAN+rVV10's structures, and not those methods' own minima or saddles.", "search_for_poses": "Poses of the whole molecule were proposed by the learned potential PET-MAD-S 1.6.0 and another learned potential, from 240 starts and by brief heating. DFT relaxed 6 of the lowest. The bound state is the lowest that stayed whole, of those and of the reactions' own starts, and a lower one may exist.", "search_for_reactions": "The sorts of reaction were chosen by rule, from the molecule's groups and the face's sites. Each was searched with the potential PET-MAD (PET-MAD-S 1.6, learned from r²SCAN without spin), with D3(BJ) added, from many docked starts at a few sites of each kind and from the lowest poses, by climbing from half-made bonds and by driving them. A second search with a learned potential proposed further paths. DFT followed the likeliest paths of the likeliest sorts, going by their tops and by how firmly their products are held. A product is its own path's, and a lower one may lie at another site. A saddle has a negative curvature in DFT, and was followed down on both sides. No barrier was searched for between the gas, the bound state and a path's own start. A lower path, or another reaction altogether, may exist.", "warnings": "The optimiser's points go through the program's interface for dynamics, which can warn of a trajectory's energy whenever the search jumps to an unrelated structure. A real change of electronic state at a given structure shows against its single point, and is then listed as a doubt.", "states": "All of these are r²SCAN+rVV10's, unless a key names another method. An atom's number is its place in the cell, and a bonded neighbour is any atom within about 1.3 times the sum of the covalent radii, which at a saddle can be a mere contact. Energies count from the surface before the step, with any arriving gas far away. An imaginary wavenumber is from DFT's curvature along a direction that the optimiser's model gave, so its size is a lower limit. A slab's gap and edges are those of the whole thin slab at its k-points, surface states and underside included, so they aren't the material's own. Where a molecule has no bound empty level, its LUMO is a state of its box. The dipole is the whole cell's, and is positive where its positive end is on top. Lists of vibrations hold the other atoms still, and so can give a smaller imaginary one. Positions are those of the molecule and the atoms that hold it, with the vacuum along +z."}, "known_errors": ["This method's transition states missed our check against measurements: r²SCAN+rVV10 put 18 of 19, mostly of small molecules on silicon and metals, lower against the gas than experiments do, and was off by 0.38 eV on average (76% of their mean size, or 3.7 decades in a rate at 250 °C), and rev-vdW-DF2 by 0.30 eV (59%). A second check judged r²SCAN+rVV10's mean errors by pass marks that we fixed beforehand. Its measurements are mostly of small molecules, and its desorptions mostly of weakly bound ones, near 200 K. The 55 free-energy barriers to desorption from metals were 22% off, mostly too high, which passes, but is no better than guessing one value for all (rev-vdW-DF2 was 30% off, mostly too low, and misses). Without Au and Ag r²SCAN+rVV10's error is 32%, which would miss. The 31 on bare oxides and graphite were 18% off, which passes (rev-vdW-DF2 was 29% off, and misses). The 20 prefactors of desorption were 1.5 decades off, mostly too high, which only just passes, but is no better than guessing one value for all. The 16 free-energy barriers to a first reaction on metals were 26% off, mostly too low, which misses (rev-vdW-DF2 was 26% off, mostly too low, and misses). The 14 free-energy barriers to a layer's decomposition on metals were 51% off, mostly too high, which misses, and is no better than guessing one value for all (rev-vdW-DF2 was 50% off, and misses). The worst was four times too high, in a perfect layer that left its fragments no free site, and 3 more layers gave no value. The 10 chances that a precursor reacts at a collision were 4.2 decades off, too high in 8, which misses, and is no better than guessing one value for all (rev-vdW-DF2 was 4.0 decades off, too high in 8, and misses). About half of those references are our estimates from the dose that saturates a face, whereas the calculation is for its best site. The 12 chances that H₂ or CH₄ reacts at a collision with a metal were 1.6 decades off, too high in 12, which passes (rev-vdW-DF2 was 1.0 decades off, too high in 10, and passes). The 43 full layers' densities were 27% off, which misses. On metals the outcome was right for 42 of 43 molecules that react on heating, and 18 of 27 that leave whole, which misses. Another 5 of its slowest cases hadn't ended. No rate was checked for a precursor of Mo, Ru or Hf, on a native oxide, or for any precursor on a layer.", "In r²SCAN+rVV10, 39 bound states moved by 0.02 eV on average (1% of the binding), and by 0.2 eV at most. The tops of 34 fastest reactions moved by 0.11 eV (11% of the barrier): four were lower by 0.1 to 0.5 eV, and three were higher, the worst by 0.8 and 1.2 eV. Once a slower reaction's top fell by 0.5 eV, which made it the fastest. Both searches share their potentials and their rules for sites, so they can miss the same path.", "Outside the rates, energies are electronic ones, extrapolated to no smearing, with no zero-point, thermal or entropy terms and no spin–orbit coupling. They hold for this slab and coverage, and the slab's size wasn't varied for this case.", "The face is one ideal slab, without steps, defects or impurities other than any that its description names, and it carries one such molecule in each cell.", "These are calculated steps on ideal slabs, and no forecast of whether or where a film grows, even where the methods agree. A rule that we built on such steps called 22 of 50 published cases of selective deposition rightly (44%), where always saying “no selectivity” gets 25.", "The Si₃N₄ slab isn't in its lowest form. The values here count from the slab as it was prepared, unless they say otherwise."], "doubts": ["This is one patch of 1.2 nm² of one glass, whose sites differ from each other and from other patches'. Its top has tetrahedra that share an edge, which may be unusually reactive.", "Some of these results are doubtful; see the notes after them."], "binding": {"value": {"quantity": "adsorption energy, which is negative where it binds. With its sign turned it's the barrier to desorption, if none lies in the way of adsorption", "eV": {"r²SCAN+rVV10": -1.25, "HSE06-D3(BJ)": -1.34, "optB88-vdW": -1.29, "rev-vdW-DF2": -0.98, "ωB97M-V": -1.46}, "agreement": "The slab's 5 methods with dispersion agree on the sign, and span 0.48 eV, or 38% of r²SCAN+rVV10's value."}, "relaxed_poses_above_the_lowest_in_r²SCAN+rVV10_eV": "0.00 (it reacted), 0.07 (it reacted), 0.55, 0.62, 0.62, 0.69. These are the relaxations' own energies, before any search for a lower magnetic state.", "held_by": "1 bond between its N and the face's Si and 2 bonds between its Hf and the face's N", "shortest_distances_Å": {"its N to the face's Si": 1.94, "its Hf to the face's N": 2.43}, "its_most_stretched_bond": "Hf–N, by 20%", "states": {"the surface alone": {"bonded_neighbours_Å": {"Si69": "N50 1.73, N70 1.74, N72 1.74, N57 1.78, Si59 2.41", "N72": "H90 1.01, Si69 1.74, Si59 1.75"}, "bader_charges_e": {"Si69": 3.18, "N72": -1.96}, "gap_eV": {"r²SCAN+rVV10": 3.77, "HSE06-D3(BJ)": 4.4}, "band_edges_from_the_vacuum_eV": {"r²SCAN+rVV10": {"highest_filled": -4.53, "lowest_empty": -0.76}, "HSE06-D3(BJ)": {"highest_filled": -5.15, "lowest_empty": -0.75}}, "dipole_e_Å": 0.48}, "the free molecule": {"bonded_neighbours_Å": {"Hf106": "N135 2.03, N108 2.03, N117 2.03, N126 2.04", "N126": "C125 1.45, C127 1.45, Hf106 2.04"}, "bader_charges_e": {"Hf106": 2.4, "N126": -1.27}, "homo_lumo_gap_eV": {"r²SCAN+rVV10": 4.44, "HSE06-D3(BJ)": 4.79}}, "the bound molecule": {"bonded_neighbours_Å": {"Si69": "N70 1.78, N57 1.80, N72 1.84, N126 1.94, N50 1.95", "N72": "H90 1.02, Si59 1.78, Si69 1.84, Hf106 2.43", "Hf106": "N135 2.05, N108 2.07, N117 2.07, N72 2.43, N126 2.45, N103 2.59", "N126": "C127 1.47, C125 1.47, Si69 1.94, Hf106 2.45"}, "bader_charges_e": {"Si69": 3.16, "N72": -1.91, "Hf106": 2.49, "N126": -1.4, "sum over the atoms from the gas": -0.08}, "gap_eV": {"r²SCAN+rVV10": 3.48, "HSE06-D3(BJ)": 4.12}, "dipole_e_Å": 0.37}}, "vibrations": {"method": "r²SCAN+rVV10, harmonic, with imaginary wavenumbers written as negative", "moving_atoms": "C8H27HfN6Si", "zero_point_energy_less_the_reactants_eV": 0.18, "wavenumbers_per_cm": [3562, 3488, 3443, 3135, 3132, 3100, 3093, 3092, 3085, 3061, 3055, 3049, 3047, 2989, 2957, 2948, 2947, 2939, 2937, 2933, 2924, 2916, 2901, 2898, 2897, 2872, 2857, 1575, 1523, 1510, 1508, 1506, 1504, 1494, 1491, 1488, 1487, 1483, 1480, 1479, 1473, 1468, 1462, 1459, 1455, 1450, 1448, 1442, 1426, 1420, 1419, 1417, 1273, 1267, 1266, 1241, 1183, 1173, 1164, 1156, 1156, 1149, 1147, 1136, 1114, 1108, 1100, 1096, 1083, 1077, 1071, 1068, 1047, 997, 971, 963, 937, 895, 842, 821, 710, 665, 628, 561, 540, 529, 521, 518, 508, 478, 434, 405, 382, 379, 376, 358, 349, 337, 323, 307, 305, 291, 289, 278, 277, 260, 252, 247, 244, 240, 233, 221, 216, 195, 180, 167, 148, 143, 138, 134, 108, 100, 90, 81, 74, 65, 50, 39, 26]}, "positions_Å": "N50 0.45 -1.14 11.79; N57 2.45 -2.89 12.16; Si59 -0.67 -2.22 12.44; Si69 1.72 -1.62 13.20; N70 2.37 0.03 13.30; N72 0.15 -2.09 14.02; H90 0.20 -2.97 14.54; N103 0.68 1.31 14.87; Hf106 0.69 -0.97 16.11; C107 2.90 1.08 17.19; N108 1.81 0.16 17.42; C109 1.40 0.26 18.81; H110 2.64 2.11 17.50; H111 3.81 0.80 17.75; H112 3.18 1.11 16.13; H113 2.23 0.03 19.50; H114 0.59 -0.44 19.03; H115 1.04 1.27 19.06; C116 -2.19 -0.03 15.61; N117 -1.28 -0.57 16.59; C118 -1.98 -0.83 17.82; H119 -2.62 0.94 15.92; H120 -1.71 0.10 14.64; H121 -3.06 -0.70 15.47; H122 -1.32 -1.31 18.55; H123 -2.85 -1.48 17.67; H124 -2.37 0.10 18.28; C125 3.79 -1.48 15.42; N126 2.53 -2.04 14.90; C127 2.63 -3.48 15.15; H128 3.93 -0.46 15.06; H129 4.65 -2.07 15.12; H130 3.76 -1.46 16.52; H131 2.87 -3.68 16.20; H132 1.70 -4.00 14.92; H133 3.41 -3.93 14.52; C134 1.52 -3.03 18.34; N135 0.60 -2.64 17.30; C136 -0.45 -3.62 17.16; H137 2.35 -2.33 18.41; H138 1.02 -3.07 19.32; H139 1.93 -4.03 18.16; H140 -1.20 -3.29 16.43; H141 -0.06 -4.60 16.82; H142 -0.98 -3.81 18.11"}, "reactions": [{"sort": "exchange of its NMe₂ with the face's N–H", "equation": "N–H* + Hf(NMe₂)₄ → N–Hf(NMe₂)₃* + HNMe₂", "reacting_bonds": {"where_the_path's_search_began": "at an NH₂ bonded to one Si, with the proton of a neighbour, an NH₂ bonded to one Si", "bonds_to_form": ["H93–N117", "Hf106–N103"], "bonds_to_break": ["N91–H93"], "pairs_that_the_search_drew_together": ["H105–N91"], "bonds_free_to_break_or_stay": ["Hf106–N117", "N103–H105"]}, "outcome": "One saddle was found on the path. The product has a lower form, which a learned potential found and DFT relaxed, and the way to it wasn't calculated.", "doubts": ["Some of these results are doubtful; see the notes after them."], "values": [{"quantity": "barrier, from the bound molecule to the highest saddle", "eV": {"r²SCAN+rVV10": 0.34, "HSE06-D3(BJ)": 0.41, "optB88-vdW": 0.35, "rev-vdW-DF2": 0.35, "ωB97M-V": 0.47}, "agreement": "The slab's 5 methods with dispersion span 0.13 eV, or 38% of r²SCAN+rVV10's value."}, {"quantity": "energy of the highest saddle, from the reactants apart", "eV": {"r²SCAN+rVV10": -0.91, "HSE06-D3(BJ)": -0.93, "optB88-vdW": -0.94, "rev-vdW-DF2": -0.63, "ωB97M-V": -0.99}, "agreement": "The slab's 5 methods with dispersion agree on the sign, and span 0.36 eV, or 40% of r²SCAN+rVV10's value."}, {"quantity": "reaction energy with all the products on the surface, from the reactants apart", "eV": {"r²SCAN+rVV10": -0.98, "HSE06-D3(BJ)": -1.04, "optB88-vdW": -1.04, "rev-vdW-DF2": -0.72, "ωB97M-V": -1.12}, "agreement": "The slab's 5 methods with dispersion agree on the sign, and span 0.40 eV, or 41% of r²SCAN+rVV10's value."}, {"quantity": "reaction energy with the by-product in the gas, from the reactants apart", "eV": {"r²SCAN+rVV10": -0.33, "HSE06-D3(BJ)": -0.52, "optB88-vdW": -0.4, "rev-vdW-DF2": -0.21, "ωB97M-V": -0.39}, "agreement": "The slab's 5 methods with dispersion agree on the sign, and span 0.31 eV, or 94% of r²SCAN+rVV10's value."}, {"quantity": "the same, with the product in its settled form", "eV": {"r²SCAN+rVV10": -1.11, "HSE06-D3(BJ)": -1.28, "optB88-vdW": -1.14, "rev-vdW-DF2": -0.92, "ωB97M-V": -1.27}, "agreement": "The slab's 5 methods with dispersion agree on the sign, and span 0.36 eV, or 32% of r²SCAN+rVV10's value."}, {"quantity": "desorption energy of the by-product, which includes the surface's relaxation afterwards, with no barrier searched for", "eV": {"r²SCAN+rVV10": 0.65, "HSE06-D3(BJ)": 0.53, "optB88-vdW": 0.64, "rev-vdW-DF2": 0.51, "ωB97M-V": 0.73}, "agreement": "The slab's 5 methods with dispersion agree on the sign, and span 0.22 eV, or 34% of r²SCAN+rVV10's value."}], "states": [{"state": "the path's start", "is": "a minimum", "energy_eV": -1.18, "lengths_Å": {"H93–N117": 1.96, "Hf106–N103": 2.7, "N91–H93": 1.03, "H105–N91": 2.38, "Hf106–N117": 2.18, "N103–H105": 1.01}, "bonded_neighbours_Å": {"N91": "H92 1.01, H93 1.03, Si61 1.71", "H93": "N91 1.03", "N103": "H105 1.01, H104 1.01, Si71 1.75, Hf106 2.70", "H105": "N103 1.01", "Hf106": "N108 2.06, N126 2.07, N135 2.16, N117 2.18, N97 2.40, N103 2.70", "N117": "C116 1.45, C118 1.45, Hf106 2.18"}, "bader_charges_e": {"N91": -1.63, "H93": 0.44, "N103": -1.59, "H105": 0.4, "Hf106": 2.5, "N117": -1.24, "sum over the atoms from the gas": -0.05}, "gap_eV": {"r²SCAN+rVV10": 2.99, "HSE06-D3(BJ)": 3.79}, "dipole_e_Å": -0.18, "other_bonds_since_the_reactants": "N97–Hf106 formed"}, {"state": "the saddle", "is": "a saddle", "energy_eV": -0.91, "lengths_Å": {"H93–N117": 1.27, "Hf106–N103": 2.56, "N91–H93": 1.32, "H105–N91": 2.09, "Hf106–N117": 2.33, "N103–H105": 1.02}, "angles_deg": {"N91–H93–N117": 166, "Hf106–N117–H93": 107, "N117–Hf106–N103": 74, "H105–N103–Hf106": 101}, "imaginary_wavenumber_per_cm": 873, "bonded_neighbours_Å": {"N91": "H92 1.02, H93 1.32, Si61 1.69", "H93": "N117 1.27, N91 1.32", "N103": "H104 1.01, H105 1.02, Si71 1.76, Hf106 2.56", "H105": "N103 1.02", "Hf106": "N108 2.06, N126 2.07, N135 2.12, N117 2.33, N97 2.39, N103 2.56", "N117": "H93 1.27, C116 1.46, C118 1.47, Hf106 2.33"}, "bader_charges_e": {"N91": -1.74, "H93": 0.49, "N103": -1.6, "H105": 0.42, "Hf106": 2.5, "N117": -1.19}, "gap_eV": {"r²SCAN+rVV10": 3.4, "HSE06-D3(BJ)": 4.09}, "dipole_e_Å": 0.17, "other_bonds_since_the_reactants": "N97–Hf106 formed"}, {"state": "the path's end", "is": "a minimum", "energy_eV": -0.98, "lengths_Å": {"H93–N117": 1.08, "Hf106–N103": 2.52, "N91–H93": 1.63, "H105–N91": 1.93, "Hf106–N117": 2.42, "N103–H105": 1.04}, "bonded_neighbours_Å": {"N91": "H92 1.02, Si61 1.68", "H93": "N117 1.08", "N103": "H104 1.02, H105 1.04, Si71 1.77, Hf106 2.52", "H105": "N103 1.04", "Hf106": "N108 2.06, N126 2.07, N135 2.11, N97 2.39, N117 2.42, N103 2.52", "N117": "H93 1.08, C116 1.47, C118 1.47, Hf106 2.42"}, "bader_charges_e": {"N91": -1.78, "H93": 0.47, "N103": -1.61, "H105": 0.44, "Hf106": 2.5, "N117": -1.17}, "gap_eV": {"r²SCAN+rVV10": 3.54, "HSE06-D3(BJ)": 4.16}, "dipole_e_Å": 0.35, "other_bonds_since_the_reactants": "N97–Hf106 formed"}, {"state": "the surface after the step", "is": "a minimum", "lengths_Å": {"Hf106–N103": 2.28, "H105–N91": 1.64, "N103–H105": 1.11}, "bonded_neighbours_Å": {"N91": "H92 1.02, Si61 1.68", "N103": "H104 1.02, H105 1.11, Si71 1.76, Hf106 2.28", "H105": "N103 1.11", "Hf106": "N126 2.01, N108 2.04, N135 2.07, N103 2.28, N97 2.41"}, "bader_charges_e": {"N91": -1.78, "N103": -1.68, "H105": 0.48, "Hf106": 2.46}, "gap_eV": {"r²SCAN+rVV10": 3.73, "HSE06-D3(BJ)": 4.32}, "band_edges_from_the_vacuum_eV": {"r²SCAN+rVV10": {"highest_filled": -4.6, "lowest_empty": -0.87}, "HSE06-D3(BJ)": {"highest_filled": -5.21, "lowest_empty": -0.89}}, "dipole_e_Å": 0.39, "other_bonds_since_the_reactants": "N97–Hf106 formed"}, {"state": "the leaving gas", "is": "a molecule of C₂H₇N", "lengths_Å": {"H93–N117": 1.01}, "bonded_neighbours_Å": {"H93": "N117 1.01", "N117": "H93 1.01, C116 1.45, C118 1.45"}, "bader_charges_e": {"H93": 0.34, "N117": -1.03}, "homo_lumo_gap_eV": {"r²SCAN+rVV10": 5.14, "HSE06-D3(BJ)": 5.58}}, {"state": "the settled product", "bonded_neighbours_Å": {"N91": "H92 1.02, H105 1.02, Si61 1.74", "N103": "H104 1.02, Si71 1.69, Hf106 2.12", "H105": "N91 1.02", "Hf106": "N126 2.04, N108 2.05, N135 2.11, N103 2.12, N97 2.46"}, "bader_charges_e": {"N91": -1.57, "N103": -1.8, "H105": 0.4, "Hf106": 2.48}, "gap_eV": {"r²SCAN+rVV10": 3.54, "HSE06-D3(BJ)": 4.26}, "dipole_e_Å": 0.12}], "vibrations_at_its_top": {"method": "r²SCAN+rVV10, harmonic, with imaginary wavenumbers written as negative", "moving_atoms": "C8H29HfN6", "zero_point_energy_less_the_reactants_eV": 0.06, "wavenumbers_per_cm": [3532, 3496, 3431, 3353, 3122, 3120, 3109, 3104, 3096, 3081, 3070, 3057, 3030, 3016, 2950, 2949, 2947, 2945, 2939, 2939, 2936, 2934, 2922, 2918, 2911, 2909, 2902, 2854, 1654, 1571, 1554, 1517, 1512, 1510, 1508, 1497, 1494, 1492, 1489, 1487, 1483, 1481, 1475, 1471, 1469, 1468, 1464, 1462, 1456, 1454, 1446, 1439, 1428, 1423, 1419, 1416, 1268, 1262, 1245, 1238, 1163, 1162, 1155, 1154, 1149, 1147, 1135, 1130, 1113, 1099, 1099, 1095, 1077, 1068, 1063, 1056, 1035, 999, 983, 963, 953, 932, 921, 876, 648, 595, 535, 529, 525, 519, 513, 482, 467, 394, 372, 366, 356, 353, 321, 319, 307, 289, 282, 279, 265, 262, 254, 245, 236, 234, 225, 221, 219, 211, 193, 186, 177, 165, 153, 150, 133, 120, 110, 102, 83, 78, 65, 59, 55, 35, 26, -868]}, "positions_Å": {"the saddle": "Si61 9.42 2.77 12.34; Si71 12.03 1.42 13.21; N91 9.05 3.14 13.95; H92 8.49 2.41 14.37; H93 9.71 3.68 14.96; N97 12.00 4.99 13.98; N103 11.61 1.91 14.85; H104 11.81 1.17 15.51; H105 10.60 2.06 14.85; Hf106 12.43 3.99 16.10; C107 13.76 1.36 17.00; N108 12.96 2.49 17.41; C109 12.84 2.52 18.85; H110 14.74 1.36 17.51; H111 13.29 0.39 17.24; H112 13.96 1.37 15.93; H113 12.36 1.60 19.24; H114 12.24 3.37 19.18; H115 13.82 2.59 19.35; C116 9.39 5.39 16.13; N117 10.10 4.11 16.09; C118 9.40 3.17 16.97; H119 9.23 5.74 17.15; H120 9.95 6.17 15.60; H121 8.40 5.30 15.65; H122 9.91 2.20 16.98; H123 8.36 3.01 16.64; H124 9.36 3.52 18.01; C125 11.44 5.74 18.51; N126 12.31 5.63 17.37; C127 13.16 6.80 17.33; H128 10.75 4.90 18.59; H129 10.84 6.66 18.48; H130 12.02 5.78 19.45; H131 13.82 6.78 16.46; H132 12.56 7.72 17.27; H133 13.79 6.89 18.23; C134 15.39 4.41 16.65; N135 14.42 4.51 15.56; C136 14.96 5.40 14.57; H137 15.02 3.80 17.46; H138 16.35 3.99 16.30; H139 15.63 5.41 17.06; H140 15.01 6.45 14.92; H141 15.99 5.12 14.30; H142 14.40 5.40 13.64", "the surface after the step": "Si61 9.43 2.78 12.35; Si71 12.00 1.40 13.18; N91 9.22 3.23 13.96; H92 8.64 2.60 14.50; N97 11.98 4.82 14.02; N103 11.53 1.98 14.78; H104 11.33 1.21 15.40; H105 10.57 2.51 14.57; Hf106 12.97 3.47 15.75; C107 14.74 1.09 16.15; N108 13.82 1.98 16.85; C109 13.75 1.66 18.25; H110 15.76 1.18 16.55; H111 14.44 0.04 16.23; H112 14.78 1.32 15.08; H113 13.40 0.63 18.42; H114 13.07 2.35 18.76; H115 14.73 1.74 18.74; C125 10.72 3.84 17.69; N126 11.95 4.43 17.18; C127 12.23 5.72 17.78; H128 10.54 2.87 17.23; H129 9.85 4.47 17.47; H130 10.77 3.70 18.78; H131 13.15 6.13 17.37; H132 11.42 6.43 17.60; H133 12.35 5.64 18.87; C134 15.69 4.62 16.56; N135 14.68 4.61 15.51; C136 15.01 5.61 14.53; H137 15.49 3.86 17.30; H138 16.70 4.44 16.15; H139 15.73 5.60 17.06; H140 15.03 6.63 14.96; H141 16.01 5.42 14.09; H142 14.32 5.64 13.69"}, "notes_on_the_results": {"doubts": ["A neighbouring proton served, and at the path's end its group hasn't got the reacting group's own in return.", "In the saddle the molecule comes within 2.9 Å of its periodic image, so the values are those of a crowded layer."]}}, {"sort": "a reaction in which the face's N–Si bond parts", "equation": "Hf(NMe₂)₄ → HfC₈H₂₄N₄*, with new covalent bonds, with further changes of bonds", "reacting_bonds": {"where_the_path's_search_began": "as in a pose that reacted while it was relaxed", "bonds_to_form": ["N108–Si62"], "bonds_to_break": ["N48–Si62"]}, "outcome": "One saddle was found on the path. The product has a lower form, which a learned potential found and DFT relaxed, and the way to it wasn't calculated. The reaction energy is that form's.", "doubts": ["Some of these results are doubtful; see the notes after them."], "values": [{"quantity": "barrier, from the bound molecule to the highest saddle", "eV": {"r²SCAN+rVV10": 1.32, "HSE06-D3(BJ)": 1.32, "optB88-vdW": 1.25, "rev-vdW-DF2": 1.28, "ωB97M-V": 1.39}, "agreement": "The slab's 5 methods with dispersion span 0.14 eV, or 11% of r²SCAN+rVV10's value."}, {"quantity": "energy of the highest saddle, from the reactants apart", "eV": {"r²SCAN+rVV10": 0.07, "HSE06-D3(BJ)": -0.02, "optB88-vdW": -0.04, "rev-vdW-DF2": 0.3, "ωB97M-V": -0.07}, "agreement": "The slab's 5 methods with dispersion disagree on the sign, and span 0.37 eV, about a value near zero."}, {"quantity": "reaction energy with all the products on the surface, from the reactants apart", "eV": {"r²SCAN+rVV10": -2.14, "HSE06-D3(BJ)": -2.22, "optB88-vdW": -2.22, "rev-vdW-DF2": -1.85, "ωB97M-V": -2.21}, "agreement": "The slab's 5 methods with dispersion agree on the sign, and span 0.37 eV, or 17% of r²SCAN+rVV10's value."}], "notes": ["Where two minima follow each other on the path, the saddle between them wasn't located. They can differ in conformation or in bonding."], "states": [{"state": "the saddle", "is": "a saddle", "energy_eV": 0.07, "lengths_Å": {"N108–Si62": 2.48, "N48–Si62": 2.26}, "angles_deg": {"N48–Si62–N108": 146}, "imaginary_wavenumber_per_cm": 215, "bonded_neighbours_Å": {"N48": "Si31 1.72, Si61 1.80, Si62 2.26", "Si62": "N68 1.69, N56 1.76, N94 1.77, N48 2.26", "N108": "C107 1.46, C109 1.46, Hf106 2.18"}, "bader_charges_e": {"N48": -2.26, "Si62": 3.07, "N108": -1.25, "sum over the atoms from the gas": 0.0}, "gap_eV": {"r²SCAN+rVV10": 3.67, "HSE06-D3(BJ)": 4.31}, "dipole_e_Å": 0.34, "other_bonds_since_the_reactants": "N94–Hf106 formed"}, {"state": "the settled product", "bonded_neighbours_Å": {"N48": "Si31 1.73, Si61 1.80, Si46 1.80", "Si62": "N68 1.66, N56 1.75, N94 1.78, N108 1.85", "N108": "C107 1.47, C109 1.48, Si62 1.85, Hf106 2.36"}, "bader_charges_e": {"N48": -2.38, "Si62": 3.17, "N108": -1.48}, "gap_eV": {"r²SCAN+rVV10": 3.96, "HSE06-D3(BJ)": 4.53}, "dipole_e_Å": 0.45}], "notes_on_the_results": {"doubts": ["By the path's end, Si46–N55 parted too. The energies include that."]}}], "rates": {"about": "Rates are by transition-state theory, from each named method's energies on r²SCAN+rVV10's structures, with a value for each temperature. The spread is the range of the methods' logarithms. rev-vdW-DF2 and optB88-vdW are close kin, so their agreement shows little. Gases are ideal, with their translation, rigid rotation, symmetry number and spin. Calculated vibrations are r²SCAN+rVV10's harmonic ones, of the whole molecule and of the surface's light atoms that it engages. A small imaginary one counts as real, and any under 50 cm⁻¹ is raised to that. Estimated vibrations come from a rule of ours, which turns a gas's rigid motions into soft vibrations and is fitted to calculated ones, so their prefactors are only typical ones. On 919 calculated states, most of them outside that fit, it misses the free energy's thermal part by 12% on average (about 13-fold in a rate at 280 °C), and by far more with bulky ligands, so it's shifted to match a like calculated state where there is one. Every site is taken to cover 0.2 nm², to match the calculated one, to ignore its neighbours and to trap each molecule that strikes it while it's empty. Desorption follows from that by detailed balance. “At once” marks a constant over kT/h, about 10¹³ s⁻¹, where this theory fails and no spread is given. A reaction's rate is how fast an unreacted site is converted for good, if that were its only reaction. A product can fall back until its by-product leaves, or until a further step uses it up, which is assumed to take a second. Only the time that a site spends unreacted is counted, so a rate can exceed that step's. The rate includes the wait for a molecule, so it can't exceed the collisions, and methods that all reach that limit may still differ on the barrier. Tunnelling, other conformers and a weakly bound molecule's free gliding are left out, so the spread isn't the whole error. These are single steps on an ideal face, and not rates of growth.", "celsius": [150, 250, 350, 450], "gas_pressure_Pa": 10, "log10_collisions_with_a_site_per_second": [4.1, 4.1, 4.0, 4.0], "the_whole_molecule": {"vibrations": "calculated", "entropy_of_adsorption_J_per_mol_K_at_250_C_and_1_bar": -301, "desorption": {"log10_prefactor_per_second_at_250_C": 23.6, "arrhenius_activation_energy_eV_at_250_C": {"r²SCAN+rVV10": 1.1, "optB88-vdW": 1.14, "HSE06-D3(BJ)": 1.19, "ωB97M-V": 1.31}, "log10_rate_constant_per_second": {"r²SCAN+rVV10": [10.5, 13.0, "at once", "at once"], "rev-vdW-DF2": ["at once", "at once", "at once", "at once"], "optB88-vdW": [9.9, 12.6, "at once", "at once"], "HSE06-D3(BJ)": [9.3, 12.1, "at once", "at once"], "ωB97M-V": [7.9, 10.9, 13.0, "at once"]}}, "log10_share_of_sites_taken_if_it_did_not_react": {"r²SCAN+rVV10": [-6.3, -8.9, -10.6, -11.9], "rev-vdW-DF2": [-9.5, -11.5, -12.8, -13.7], "optB88-vdW": [-5.8, -8.5, -10.3, -11.5], "HSE06-D3(BJ)": [-5.2, -8.0, -9.9, -11.2], "ωB97M-V": [-3.8, -6.9, -8.9, -10.4], "spread": [5.7, 4.6, 3.9, 3.3]}}, "reactions": [{"equation": "N–H* + Hf(NMe₂)₄ → N–Hf(NMe₂)₃* + HNMe₂", "vibrations": "calculated", "over_its_transition_state_from_the_bound_molecule": {"log10_prefactor_per_second_at_250_C": 13.1, "arrhenius_activation_energy_eV_at_250_C": {"r²SCAN+rVV10": 0.24, "rev-vdW-DF2": 0.24, "optB88-vdW": 0.25, "HSE06-D3(BJ)": 0.31, "ωB97M-V": 0.37}, "log10_rate_constant_per_second": {"r²SCAN+rVV10": [10.3, 10.8, 11.2, 11.4], "rev-vdW-DF2": [10.2, 10.7, 11.1, 11.4], "optB88-vdW": [10.1, 10.6, 11.0, 11.3], "HSE06-D3(BJ)": [9.3, 10.1, 10.5, 10.9], "ωB97M-V": [8.7, 9.5, 10.1, 10.5], "spread": [1.6, 1.3, 1.1, 0.9]}}, "log10_reverse_rate_constant_per_second": {"r²SCAN+rVV10": ["at once", "at once", "at once", 13.1], "rev-vdW-DF2": [12.9, 12.9, 13.0, 13.0], "optB88-vdW": [12.8, 12.8, 12.9, 12.9], "HSE06-D3(BJ)": [12.6, 12.7, 12.7, 12.8], "ωB97M-V": [12.4, 12.5, 12.6, 12.7], "spread": [null, null, null, 0.4]}, "desorption_of_its_by_product": {"log10_rate_constant_per_second": {"r²SCAN+rVV10": [12.9, "at once", "at once", "at once"], "rev-vdW-DF2": ["at once", "at once", "at once", "at once"], "optB88-vdW": ["at once", "at once", "at once", "at once"], "HSE06-D3(BJ)": ["at once", "at once", "at once", "at once"], "ωB97M-V": [12.0, "at once", "at once", "at once"]}}, "log10_chance_that_a_colliding_molecule_reacts_before_it_leaves": {"r²SCAN+rVV10": [-0.8, -2.3, -3.5, -4.5], "rev-vdW-DF2": [-3.5, -4.9, -5.8, -6.4], "optB88-vdW": [-0.3, -1.9, -3.3, -4.3], "HSE06-D3(BJ)": [-0.3, -2.0, -3.4, -4.3], "ωB97M-V": [-0.2, -1.5, -2.9, -3.9], "spread": [3.3, 3.4, 2.9, 2.5]}, "log10_rate_per_site_per_second_if_it_were_the_only_reaction": {"r²SCAN+rVV10": [3.3, 1.8, 0.5, -0.4], "rev-vdW-DF2": [0.6, -0.8, -1.7, -2.4], "optB88-vdW": [3.8, 2.1, 0.8, -0.2], "HSE06-D3(BJ)": [3.8, 2.1, 0.7, -0.3], "ωB97M-V": [3.9, 2.6, 1.1, 0.1], "spread": [3.3, 3.4, 2.8, 2.5]}}, {"equation": "Hf(NMe₂)₄ → HfC₈H₂₄N₄*, with new covalent bonds, with further changes of bonds", "vibrations": "calculated and estimated", "over_its_transition_state_from_the_bound_molecule": {"log10_prefactor_per_second_at_250_C": 13.1, "log10_rate_constant_per_second": {"r²SCAN+rVV10": [-2.1, 0.8, 2.8, 4.2], "rev-vdW-DF2": [-1.6, 1.2, 3.1, 4.5], "optB88-vdW": [-1.3, 1.5, 3.3, 4.7], "HSE06-D3(BJ)": [-2.1, 0.8, 2.8, 4.2], "ωB97M-V": [-2.9, 0.1, 2.2, 3.7], "spread": [1.6, 1.4, 1.1, 1.0]}}, "log10_rate_per_site_per_second_if_it_were_the_only_reaction": {"r²SCAN+rVV10": [-8.4, -8.1, -7.8, -7.7], "rev-vdW-DF2": [-11.1, -10.3, -9.7, -9.2], "optB88-vdW": [-7.1, -7.0, -6.9, -6.9], "HSE06-D3(BJ)": [-7.3, -7.2, -7.1, -7.0], "ωB97M-V": [-6.7, -6.7, -6.7, -6.7], "spread": [4.4, 3.6, 3.0, 2.5]}}]}, "notes_on_the_results": {"doubts": ["The bound molecule has a bond far longer than in the gas (Hf–N, by 20%), so it's only loosely called whole."]}, "run_times": ["placing of the adsorbate's starts, by geometry alone: 7 s on 4 vCPUs (AMD EPYC).", "relaxations with a learned potential, and not DFT, 2 runs (142 atoms): 1 to 77 s each on one shared H100.", "anneals by molecular dynamics, and relaxations with a learned potential, and not DFT, 3 runs (132 to 142 atoms): 39 to 84 s each on one shared H100.", "search for poses with the learned potential PET-MAD-S 1.6.0 and D3 (142 atoms): 1,986 s on 16 vCPUs (AMD EPYC).", "r²SCAN+rVV10 relaxation, with the learned potential PET-MAD choosing the steps, 13 runs (105 to 142 atoms): 31 to 157 s each on 16 vCPUs (AMD EPYC).", "r²SCAN+rVV10 single point, with a search for lower electronic states, 15 runs (105 to 142 atoms): 36 to 137 s each on 16 vCPUs (AMD EPYC, Intel Xeon).", "r²SCAN+rVV10 relaxation of a molecule in the DFT code, with the learned potential PET-MAD choosing the steps (37 atoms): 169 s on 16 vCPUs (AMD EPYC).", "r²SCAN+rVV10 single point of a molecule in the DFT code, with a search for lower electronic states (37 atoms): 47 s on 16 vCPUs (AMD EPYC).", "search for the step's paths with the learned potential PET-MAD and D3(BJ) (142 atoms): 4,964 s on 16 vCPUs (AMD EPYC).", "first guesses at the step's saddles with the learned potential PET-MAD and D3(BJ) (142 atoms): 628 s on 16 vCPUs (AMD EPYC).", "searches for saddles and their ends with a learned potential, and not DFT, 3 runs (142 atoms): 38 to 184 s each on one shared H100.", "turning groups about their bonds, with no energies: 3 s on 4 vCPUs (AMD EPYC).", "checks of the proposed structures with the learned potential PET-MAD and D3(BJ) (142 atoms): 446 s on 8 vCPUs (AMD EPYC).", "r²SCAN+rVV10 search for saddles and their ends in the DFT code, with the learned potential PET-MAD choosing the steps, 2 runs (142 atoms): 882 to 913 s each on 16 vCPUs (AMD EPYC).", "r²SCAN+rVV10 relaxation of a molecule in the DFT code, with the learned potential PET-MAD choosing the steps (10 atoms): 29 s on 8 vCPUs (AMD EPYC).", "r²SCAN+rVV10 single point of a molecule in the DFT code, with a search for lower electronic states (10 atoms): 19 s on 8 vCPUs (AMD EPYC).", "rev-vdW-DF2 single point, with a search for lower electronic states, 4 runs (105 to 142 atoms): 25 to 43 s each on 16 vCPUs (AMD EPYC).", "optB88-vdW single point, with a search for lower electronic states, 4 runs (105 to 142 atoms): 31 to 47 s each on 16 vCPUs (AMD EPYC).", "HSE06-D3(BJ) single point, with a search for lower electronic states, 3 runs (105 to 142 atoms): 15 to 19 s each on one H200.", "ωB97M-V single point, with a search for lower electronic states, 3 runs (132 to 142 atoms): 28 to 35 s each on one H200.", "rev-vdW-DF2 single point of a molecule in the DFT code, with a search for lower electronic states (37 atoms): 23 s on 16 vCPUs (AMD EPYC).", "optB88-vdW single point of a molecule in the DFT code, with a search for lower electronic states (37 atoms): 24 s on 16 vCPUs (AMD EPYC).", "HSE06-D3(BJ) single point of a molecule in the DFT code, with a search for lower electronic states (37 atoms): 11 s on one H200.", "ωB97M-V single point of a molecule in the DFT code, with a search for lower electronic states (37 atoms): 20 s on one H200.", "rev-vdW-DF2 single point of a molecule in the DFT code, with a search for lower electronic states (10 atoms): 20 s on 8 vCPUs (AMD EPYC).", "optB88-vdW single point of a molecule in the DFT code, with a search for lower electronic states (10 atoms): 11 s on 8 vCPUs (AMD EPYC).", "HSE06-D3(BJ) single point of a molecule in the DFT code, with a search for lower electronic states (10 atoms): 22 s on 8 vCPUs (AMD EPYC).", "ωB97M-V single point of a molecule in the DFT code, with a search for lower electronic states (10 atoms): 55 s on 8 vCPUs (AMD EPYC).", "ωB97M-V single point, with a search for lower electronic states (105 atoms): 30 s on one H100.", "rev-vdW-DF2 single points on 4 structures in the DFT code, with a search for lower electronic states (142 atoms): 149 s on 16 vCPUs (AMD EPYC).", "optB88-vdW single points on 4 structures in the DFT code, with a search for lower electronic states (142 atoms): 168 s on 16 vCPUs (AMD EPYC).", "HSE06-D3(BJ) single points on 4 structures in the DFT code, with a search for lower electronic states (142 atoms): 69 s on one H100.", "ωB97M-V single points on 4 structures in the DFT code, with a search for lower electronic states (142 atoms): 95 s on one H200.", "rev-vdW-DF2 single points on 3 structures in the DFT code, with a search for lower electronic states (142 atoms): 127 s on 16 vCPUs (AMD EPYC).", "optB88-vdW single points on 3 structures in the DFT code, with a search for lower electronic states (142 atoms): 125 s on 16 vCPUs (AMD EPYC).", "HSE06-D3(BJ) single points on 3 structures in the DFT code, with a search for lower electronic states (142 atoms): 35 s on one H200.", "ωB97M-V single points on 3 structures in the DFT code, with a search for lower electronic states (142 atoms): 92 s on one H200.", "r²SCAN+rVV10 force constants by finite differences in the DFT code, 19 runs (37 to 142 atoms): 239 to 1,936 s each on 16 vCPUs (AMD EPYC).", "HSE06-D3(BJ) single point, with a search for lower electronic states (142 atoms): 16 s on one H100.", "r²SCAN+rVV10 force constants by finite differences in the DFT code (10 atoms): 231 s on 8 vCPUs (AMD EPYC)."]}